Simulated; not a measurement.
{"formula": "GaVO4", "space_group": "Pnc2", "property": "Bader charges", "method": {"name": "r²SCAN, with Bader's analysis of the density", "program": "our DFT code", "known_error": "In our tests on over 100 crystals, our DFT code's and VASP's mean charges of an element differed by 0.01 e in the median, and by about 0.3 e at most, in perchlorates, where our DFT code's match a calculation with all the electrons."}, "notes": ["Sites are numbered by element in the order of the structure's list, and are given only where an element's atoms differ by 0.05 e or more.", "A Bader charge is not an oxidation state: in a salt it's usually smaller, and in an alloy it also counts how the atoms share the space.", "Our own script averages the atoms' charges, and gives any maximum of the density on a bond between two like atoms of a non-metal or metalloid to those atoms.", "The remaining notes are on the crystal's structure and ground state.", "In our tests on thirteen oxides of pentavalent V, the gap in r²SCAN was from 13% narrower than the measured one to 30% wider, and more often wider."], "structure": {"cell": {"a": 4.766, "b": 4.408, "c": 5.573}, "sites": [["Ga", "2a", 0, 0, 0], ["V", "2b", 0.5, 0, 0.3549], ["O", "4c", 0.1861, 0.2186, 0.2766], ["O", "4c", 0.3393, 0.7435, 0.5409]], "relaxed_in": "r²SCAN", "starting_structure": "a calculated one from the Alexandria database"}, "values": {"mean_charges_e": {"Ga": 2.05, "V": 2.36, "O": -1.1}, "charges_of_unlike_sites_e": {"O1": -1.15, "O2": -1.05}, "mean_basin_volumes_Å3": {"Ga": 7.0, "V": 6.3, "O": 11.3}}, "ground_state": {"method": "r²SCAN", "program": "our DFT code", "energy_above_hull_meV_per_atom": 43, "magnetic_order": "none"}, "notes_on_the_results": {"notes": ["The remaining notes are on the crystal's structure and ground state.", "The crystal lies 43 meV per atom above another structure of this formula, one built by analogy with a form of InVO₄, in space group Cmcm."]}, "run_times": {"this_property": ["Our DFT code, r²SCAN single point with Bader charges (12 atoms, 336 k-points): 28 s on 4 vCPUs (AMD EPYC)."]}}